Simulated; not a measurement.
{"formula": "TiTaFe2", "space_group": "P4/mmm", "property": "plasma frequency and Fermi velocity", "method": {"name": "r²SCAN", "program": "The DFT code and BoltzTraP2 26.3.1", "known_error": "In our tests on 28 metals, its plasma frequencies missed the measured ones by 13% in the median and were mostly too high, most of all in the magnets Fe and FeSn, at 1.7 and 2.6 times the measured."}, "notes": ["BoltzTraP2 interpolated the bands from 336 irreducible k-points. The sums over the Fermi surface are at 300 K, without spin–orbit coupling. The plasma frequency is Drude's, unscreened. All electrons are taken to have one mean free path λ, which isn't calculated. Correlations that make electrons heavier are left out.", "These are the figures of the magnetic order that is given, and can change much with that order.", "The remaining notes are on the crystal's structure and ground state.", "r²SCAN puts the magnetic metals Cr, Fe and Co too low in energy beside many of their compounds, so one that has been made can seem unstable, most of all where that element is among its competing phases.", "r²SCAN can give a metal moments that are too large, or that the real one lacks, and can choose the wrong order."], "structure": {"cell": {"a": 4.276, "c": 3.017}, "sites": [["Ti", "1a", 0, 0, 0], ["Ta", "1c", 0.5, 0.5, 0], ["Fe", "2e", 0, 0.5, 0.5]], "relaxed_in": "r²SCAN", "starting_structure": "a calculated one from the Alexandria database"}, "values": {"plasma_frequency_eV": 4.98, "rms_fermi_velocity_1e5_m_per_s": 4.99, "resistivity_times_mean_free_path_1e-16_ohm_m2": 10.3, "lowest_plasma_frequency_eV": 4.94, "highest_plasma_frequency_eV": 5.06, "resistivity_times_mean_free_path_along_best_axis_1e-16_ohm_m2": 10.1, "resistivity_times_mean_free_path_along_worst_axis_1e-16_ohm_m2": 10.3, "spin_polarisation_of_current_percent": 57}, "ground_state": {"method": "r²SCAN", "program": "dft", "energy_above_hull_meV_per_atom": 31, "magnetic_order": "ferrimagnetic"}, "notes_on_the_results": {"notes": ["The plasma frequency is 4.94 eV in the ab plane and 5.06 along c, with a root mean square of 4.98.", "The resistivity times λ is 10.3 × 10⁻¹⁶ Ω m² in the ab plane and 10.1 along c, with a harmonic mean of 10.3.", "The mean plasma frequency is 4.41 eV for the majority spin and 2.32 eV for the minority spin, which add in squares. In these sums the two spins have 0.41 and 0.12 states per eV and atom, with root-mean-square velocities of 5.01 and 4.93 × 10⁵ m/s. With one relaxation time, the current's spin polarisation is 57%, in favour of the majority spin."]}, "run_times": {"this_property": ["r²SCAN single point with band energies, 3 runs (4 atoms, 3,840 k-points, spin-polarised): from 9 s (bands at 135 k-points) to 16 s (bands at 320 k-points) on 16 vCPUs, summing to 34 s.", "BoltzTraP2, band interpolation and Boltzmann transport, 2 runs (4 atoms, 12 bands): 13 s (135 irreducible k-points) and 13 s (336 irreducible k-points) on 4 vCPUs (AMD EPYC).", "Together these used 11 vCPU-minutes."]}}